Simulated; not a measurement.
{"formula": "Mg30ZnCrO32", "space_group": "P4/mmm", "property": "refractive index and optical absorption", "method": {"name": "r²SCAN+U by independent particles, moved to HSE06's gap, without excitons, local fields, phonons or spin–orbit coupling", "program": "dft", "known_error": "We have no test on magnets, and in our tests on 54 other crystals with direct gaps over 1.2 eV, it missed the refractive index measured below the gap by 3% on average."}, "notes": ["In a magnet one shift for all transitions is crude, and those within an ion's own shell, which colour many such crystals, are missing.", "The onsets share the error of HSE06's gap. In our tests on 44 magnetic insulators of 3d metals, HSE06 missed the measured gap, mostly an edge of absorption, by 0.7 eV on average, and was usually too wide.", "The remaining notes are on the crystal's structure and ground state.", "In our tests on oxides, the gap in r²SCAN with a U missed measured ones by 0.5 eV on average, and was about as often too wide as too narrow.", "r²SCAN+U can choose the wrong magnetic order, or give one to a crystal that really has none."], "caution": "The crystal's structure or ground state is in some doubt; see the notes after the results.", "values": {"refractive_index_at_long_wavelengths": 1.71, "electronic_permittivity": 2.91, "refractive_index_at_589_nm": 1.73, "refractive_index_at_589_nm_by_polarisation": {"across c": 1.72, "along c": 1.74}, "birefringence_at_long_wavelengths": 0.015, "birefringence_at_589_nm": 0.021, "abbe_number": 54, "onset_of_direct_absorption_at_1_per_μm_eV": 4.22, "onset_above_band_gap_eV": 1.47, "onset_of_direct_absorption_at_10_per_μm_eV": 6.91, "direct_absorption_at_589_nm_per_μm": 0, "efficiency_of_an_ideal_solar_cell_0.5_μm_thick_by_direct_absorption_percent": 0.8}, "structure": {"cell": {"a": 8.41, "c": 8.468}, "sites": [["Mg", "1a", 0, 0, 0], ["Mg", "1b", 0, 0, 0.5], ["Mg", "2e", 0, 0.5, 0.5], ["Mg", "2f", 0, 0.5, 0], ["Mg", "4j", 0.25, 0.25, 0], ["Mg", "4k", 0.2496, 0.2496, 0.5], ["Mg", "8s", 0.2502, 0, 0.2497], ["Mg", "8t", 0.2503, 0.5, 0.2474], ["Zn", "1c", 0.5, 0.5, 0], ["Cr", "1d", 0.5, 0.5, 0.5], ["O", "2g", 0, 0, 0.2506], ["O", "2h", 0.5, 0.5, 0.2357], ["O", "4i", 0, 0.5, 0.2516], ["O", "4l", 0.2491, 0, 0], ["O", "4m", 0.2502, 0, 0.5], ["O", "4n", 0.2426, 0.5, 0], ["O", "4o", 0.2506, 0.5, 0.5], ["O", "8r", 0.2503, 0.2503, 0.2503]], "relaxed_in": "r²SCAN+U (U = 1 eV on Cr)", "starting_structure": "a calculated one from the Materials Project"}, "ground_state": {"method": "r²SCAN+U", "program": "dft", "energy_above_hull_meV_per_atom": 27, "magnetic_order": "ferromagnetic", "kind_of_order_is_decided_in_this_method": false}, "notes_on_the_results": {"notes": ["Every transition is moved up by 1.13 eV, which makes the least direct gap 2.76 eV, as in HSE06. That is also its band gap. The calculated cell is nearly 32 copies of a smaller one, whose bands it folds together, so the least direct gap here may be an indirect gap of that smaller cell.", "The transition across r²SCAN+U's least direct gap, at Γ in this cell's folded zone, is forbidden or nearly so: its Kane energy 2|p|²/m is under 0.01 eV. No transition at that point up to 3.0 eV higher has a mean Kane energy of 1 eV.", "Direct absorption that is under 1 per μm, but can still matter in a thick piece, begins at the least direct gap of 2.76 eV.", "Some polarisation reaches 1 per μm at 3.65 eV, and at 6.45 eV all of them do, a spread of 2.80 eV. By axis, it is first reached at 6.45 eV across c and 3.65 eV along c. In between, the strongest absorption falls back to 1.4 per μm, at 4.71 eV.", "Sunlight (AM1.5G) offers 3.5 mA/cm² above the band gap of 2.76 eV, of which a film 500 nm thick on a mirror, with no reflection at its front, absorbs 0.4. With only the radiative loss of a perfect absorber with that gap, a film's efficiency would be 0.8%.", "The remaining notes are on the crystal's structure and ground state.", "The magnetic order is undecided, since the lowest states are too close to rank with confidence. The spins lie 8.4 Å or more apart and hardly couple, so they would be paramagnetic at all but the lowest temperatures."]}, "run_times": {"this_property": ["HSE06 single point with band energies (64 atoms, 8 k-points, bands at 4 k-points, spin-polarised): 63 s on 32 vCPUs (AMD EPYC).", "r²SCAN+U single point with independent-particle optics (64 atoms, 128 k-points, 415 bands, k·p interpolation between the k-points, spin-polarised): 5.7 min on 16 vCPUs (Intel Xeon).", "r²SCAN+U single point with independent-particle optics (64 atoms, 128 k-points, 1 k-point for the optics, 87 empty bands, spin-polarised): 3.5 min on 16 vCPUs (Intel Xeon).", "Together these used 3.0 vCPU-hours."]}}